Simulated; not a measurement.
{"material": "amorphous Ta₀.₉Al₀.₁O₂.₄ on 4H-SiC", "family": "amorphous insulators on GaN and silicon carbide", "design": {"channel": "4H-SiC", "host": "Ta", "guest": "Al", "share": 0.1, "nitrogen": 0}, "what": "one periodic stack of amorphous Ta₀.₉Al₀.₁O₂.₄ and 4H-SiC(0001), with two interfaces", "formula": "Al3Ta25C120H24O79Si120", "method": "Quenched from the melt with the learned potential PET-MAD, and partly relaxed in r²SCAN with the channel's inner planes held. The barriers use this stack's line-up, HSE06 edges for the channel, and dielectric-dependent PBE0 edges for the vibrating glass. The channel is two mirrored halves, whose backs are capped with hydrogen and face each other across a gap.", "check_against_measurements": {"summary": "Barriers for holes were compared with 18 photoemission values from three groups, mostly of simple oxides on GaN. A change of insulator within one group's values was 0.63 eV off, against 1.03 eV for predicting no change, but among the metal oxides alone it was hardly better than predicting no change. Barriers for electrons failed the same check (1.6 eV off, no better than no change), and oxynitrides, the interface's own dipole and the other properties are unchecked.", "properties": {"barrier for holes": {"bar": "missed, with an error in a change of 0.63 eV, where 0.5 was allowed and predicting no change gives 1.03", "least_change_taken_as_resolved": "0.65 eV"}}, "failed": {"barrier for electrons": "an error in a change of 1.63 eV, against a bar of 0.50 and 1.60 for predicting no change"}}, "caveats": ["The hybrid's gaps of these glasses can miss those of real films by about 2 eV either way. Silica's is 9.9 eV against a measured 8.9 (Afanas'ev and Stesmans, 2000), and MgO's barriers on GaN are 2.3 eV for holes and 0.1 for electrons, against a measured 1.2 and 2.8 (Supardan and colleagues, 2019)."], "caution": "Some of these results are doubtful; see the notes after them.", "quench_ps": 13.8, "barriers_ev": {"electrons": 0.551, "holes": 2.059}, "r2scan_gap_at_one_k_point_ev": 2.629, "largest_force_left_ev_angstrom": 0.08, "structure_from_learned_potential": {"lattice_angstrom": [[9.228, 5.328, 0.0], [-9.228, 5.328, 0.0], [0.0, 0.0, 45.756]], "sites_fractional": [["Si", 0.997, 0.5025, 0.5988], ["Si", 0.1642, 0.8325, 0.5996], ["Si", 0.0044, 0.002, 0.6004], ["Si", 0.1653, 0.3323, 0.6019], ["Si", 0.334, 0.6678, 0.5994], ["Si", 0.3351, 0.1644, 0.5965], ["Si", 0.4983, 0.5006, 0.5966], ["Si", 0.666, 0.8355, 0.5985], ["Si", 0.4977, 0.995, 0.5991], ["Si", 0.6587, 0.3314, 0.5987], ["Si", 0.8271, 0.6684, 0.5984], ["Si", 0.8314, 0.1766, 0.6017], ["C", 0.1659, 0.6674, 0.586], ["C", 0.3316, 0.9956, 0.5847], ["C", 0.1676, 0.1678, 0.5858], ["C", 0.3293, 0.4987, 0.586], ["C", 0.4994, 0.8326, 0.5843], ["C", 0.4976, 0.3331, 0.5837], ["C", 0.664, 0.6693, 0.5838], ["C", 0.8361, 0.0063, 0.588], ["C", 0.6625, 0.166, 0.5858], ["C", 0.8278, 0.4995, 0.5855], ["C", 0.9979, 0.8332, 0.5857], ["C", 0.0004, 0.3357, 0.5864], ["Si", 0.1667, 0.6669, 0.5443], ["Si", 0.333, 0.9986, 0.5437], ["Si", 0.1664, 0.1671, 0.5443], ["Si", 0.3318, 0.4995, 0.5443], ["Si", 0.4998, 0.8331, 0.5437], ["Si", 0.4999, 0.3332, 0.5431], ["Si", 0.6663, 0.6675, 0.5433], ["Si", 0.8342, 0.0019, 0.545], ["Si", 0.6661, 0.1664, 0.5443], ["Si", 0.8321, 0.4997, 0.5441], ["Si", 0.9997, 0.8335, 0.5442], ["Si", 0.0002, 0.3335, 0.5448], ["C", 0.1667, 0.5, 0.5303], ["C", 0.3333, 0.8333, 0.5303], ["C", 0.1667, 1.0, 0.5303], ["C", 0.3333, 0.3333, 0.5303], ["C", 0.5, 0.6667, 0.5303], ["C", 0.5, 0.1667, 0.5303], ["C", 0.6667, 0.5, 0.5303], ["C", 0.8333, 0.8333, 0.5303], ["C", 0.6667, 1.0, 0.5303], ["C", 0.8333, 0.3333, 0.5303], ["C", 0.0, 0.6667, 0.5303], ["C", 0.0, 0.1667, 0.5303], ["Si", 0.1667, 0.5, 0.4889], ["Si", 0.3333, 0.8333, 0.4889], ["Si", 0.1667, 1.0, 0.4889], ["Si", 0.3333, 0.3333, 0.4889], ["Si", 0.5, 0.6667, 0.4889], ["Si", 0.5, 0.1667, 0.4889], ["Si", 0.6667, 0.5, 0.4889], ["Si", 0.8333, 0.8333, 0.4889], ["Si", 0.6667, 1.0, 0.4889], ["Si", 0.8333, 0.3333, 0.4889], ["Si", 0.0, 0.6667, 0.4889], ["Si", 0.0, 0.1667, 0.4889], ["C", 0.1667, 0.6667, 0.4751], ["C", 0.3333, 0.0, 0.4751], ["C", 0.1667, 0.1667, 0.4751], ["C", 0.3333, 0.5, 0.4751], ["C", 0.5, 0.8333, 0.4751], ["C", 0.5, 0.3333, 0.4751], ["C", 0.6667, 0.6667, 0.4751], ["C", 0.8333, 0.0, 0.4751], ["C", 0.6667, 0.1667, 0.4751], ["C", 0.8333, 0.5, 0.4751], ["C", 0.0, 0.8333, 0.4751], ["C", 0.0, 0.3333, 0.4751], ["Si", 0.1667, 0.6667, 0.4338], ["Si", 0.3333, 0.0, 0.4338], ["Si", 0.1667, 0.1667, 0.4338], ["Si", 0.3333, 0.5, 0.4338], ["Si", 0.5, 0.8333, 0.4338], ["Si", 0.5, 0.3333, 0.4338], ["Si", 0.6667, 0.6667, 0.4338], ["Si", 0.8333, 0.0, 0.4338], ["Si", 0.6667, 0.1667, 0.4338], ["Si", 0.8333, 0.5, 0.4338], ["Si", 0.0, 0.8333, 0.4338], ["Si", 0.0, 0.3333, 0.4338], ["C", 1.0, 0.5, 0.4202], ["C", 0.1667, 0.8333, 0.4202], ["C", 0.0, 0.0, 0.4202], ["C", 0.1667, 0.3333, 0.4202], ["C", 0.3333, 0.6667, 0.4202], ["C", 0.3333, 0.1667, 0.4202], ["C", 0.5, 0.5, 0.4202], ["C", 0.6667, 0.8333, 0.4202], ["C", 0.5, 1.0, 0.4202], ["C", 0.6667, 0.3333, 0.4202], ["C", 0.8333, 0.6667, 0.4202], ["C", 0.8333, 0.1667, 0.4202], ["Si", 1.0, 0.5, 0.3788], ["Si", 0.1667, 0.8333, 0.3788], ["Si", 0.0, 0.0, 0.3788], ["Si", 0.1667, 0.3333, 0.3788], ["Si", 0.3333, 0.6667, 0.3788], ["Si", 0.3333, 0.1667, 0.3788], ["Si", 0.5, 0.5, 0.3788], ["Si", 0.6667, 0.8333, 0.3788], ["Si", 0.5, 1.0, 0.3788], ["Si", 0.6667, 0.3333, 0.3788], ["Si", 0.8333, 0.6667, 0.3788], ["Si", 0.8333, 0.1667, 0.3788], ["C", 0.1667, 0.6667, 0.365], ["C", 0.3333, 0.0, 0.365], ["C", 0.1667, 0.1667, 0.365], ["C", 0.3333, 0.5, 0.365], ["C", 0.5, 0.8333, 0.365], ["C", 0.5, 0.3333, 0.365], ["C", 0.6667, 0.6667, 0.365], ["C", 0.8333, 0.0, 0.365], ["C", 0.6667, 0.1667, 0.365], ["C", 0.8333, 0.5, 0.365], ["C", 0.0, 0.8333, 0.365], ["C", 0.0, 0.3333, 0.365], ["H", 0.1667, 0.6667, 0.3416], ["H", 0.3333, 0.0, 0.3416], ["H", 0.1667, 0.1667, 0.3416], ["H", 0.3333, 0.5, 0.3416], ["H", 0.5, 0.8333, 0.3416], ["H", 0.5, 0.3333, 0.3416], ["H", 0.6667, 0.6667, 0.3416], ["H", 0.8333, 0.0, 0.3416], ["H", 0.6667, 0.1667, 0.3416], ["H", 0.8333, 0.5, 0.3416], ["H", 0.0, 0.8333, 0.3416], ["H", 0.0, 0.3333, 0.3416], ["Si", 0.0003, 0.5061, 0.0012], ["Si", 0.166, 0.8334, 0.0002], ["Si", 0.0023, 0.0027, 0.001], ["Si", 0.1676, 0.3342, 0.0001], ["Si", 0.3284, 0.6672, 0.9984], ["Si", 0.3341, 0.1727, 0.0015], ["Si", 0.5055, 0.5059, 0.0004], ["Si", 0.6704, 0.8398, 0.9998], ["Si", 0.4963, 0.0074, 0.9948], ["Si", 0.6692, 0.3416, 0.0003], ["Si", 0.8365, 0.6727, 0.0032], ["Si", 0.8367, 0.1784, 0.9979], ["C", 0.167, 0.6693, 0.0147], ["C", 0.3335, 0.003, 0.0127], ["C", 0.1663, 0.169, 0.0149], ["C", 0.3354, 0.5032, 0.0125], ["C", 0.4994, 0.8386, 0.0104], ["C", 0.5022, 0.3382, 0.0143], ["C", 0.6682, 0.6735, 0.0148], ["C", 0.8357, 0.0083, 0.0127], ["C", 0.6655, 0.1699, 0.0114], ["C", 0.8342, 0.5038, 0.0153], ["C", 0.0031, 0.8381, 0.0148], ["C", 0.0022, 0.3386, 0.0134], ["Si", 0.1668, 0.667, 0.0553], ["Si", 0.334, 0.0002, 0.0544], ["Si", 0.1664, 0.1669, 0.0555], ["Si", 0.3336, 0.5007, 0.0545], ["Si", 0.4996, 0.8349, 0.0536], ["Si", 0.5006, 0.3342, 0.0553], ["Si", 0.6665, 0.6679, 0.0555], ["Si", 0.8337, 0.002, 0.0546], ["Si", 0.6659, 0.1664, 0.0539], ["Si", 0.8334, 0.5002, 0.0558], ["Si", 0.0011, 0.8344, 0.0556], ["Si", 0.0002, 0.3338, 0.0548], ["C", 0.1667, 0.5, 0.0687], ["C", 0.3333, 0.8333, 0.0687], ["C", 0.1667, 1.0, 0.0687], ["C", 0.3333, 0.3333, 0.0687], ["C", 0.5, 0.6667, 0.0687], ["C", 0.5, 0.1667, 0.0687], ["C", 0.6667, 0.5, 0.0687], ["C", 0.8333, 0.8333, 0.0687], ["C", 0.6667, 1.0, 0.0687], ["C", 0.8333, 0.3333, 0.0687], ["C", 0.0, 0.6667, 0.0687], ["C", 0.0, 0.1667, 0.0687], ["Si", 0.1667, 0.5, 0.1101], ["Si", 0.3333, 0.8333, 0.1101], ["Si", 0.1667, 1.0, 0.1101], ["Si", 0.3333, 0.3333, 0.1101], ["Si", 0.5, 0.6667, 0.1101], ["Si", 0.5, 0.1667, 0.1101], ["Si", 0.6667, 0.5, 0.1101], ["Si", 0.8333, 0.8333, 0.1101], ["Si", 0.6667, 1.0, 0.1101], ["Si", 0.8333, 0.3333, 0.1101], ["Si", 0.0, 0.6667, 0.1101], ["Si", 0.0, 0.1667, 0.1101], ["C", 0.1667, 0.6667, 0.1238], ["C", 0.3333, 0.0, 0.1238], ["C", 0.1667, 0.1667, 0.1238], ["C", 0.3333, 0.5, 0.1238], ["C", 0.5, 0.8333, 0.1238], ["C", 0.5, 0.3333, 0.1238], ["C", 0.6667, 0.6667, 0.1238], ["C", 0.8333, 0.0, 0.1238], ["C", 0.6667, 0.1667, 0.1238], ["C", 0.8333, 0.5, 0.1238], ["C", 0.0, 0.8333, 0.1238], ["C", 0.0, 0.3333, 0.1238], ["Si", 0.1667, 0.6667, 0.1651], ["Si", 0.3333, 0.0, 0.1651], ["Si", 0.1667, 0.1667, 0.1651], ["Si", 0.3333, 0.5, 0.1651], ["Si", 0.5, 0.8333, 0.1651], ["Si", 0.5, 0.3333, 0.1651], ["Si", 0.6667, 0.6667, 0.1651], ["Si", 0.8333, 0.0, 0.1651], ["Si", 0.6667, 0.1667, 0.1651], ["Si", 0.8333, 0.5, 0.1651], ["Si", 0.0, 0.8333, 0.1651], ["Si", 0.0, 0.3333, 0.1651], ["C", 1.0, 0.5, 0.1787], ["C", 0.1667, 0.8333, 0.1787], ["C", 0.0, 0.0, 0.1787], ["C", 0.1667, 0.3333, 0.1787], ["C", 0.3333, 0.6667, 0.1787], ["C", 0.3333, 0.1667, 0.1787], ["C", 0.5, 0.5, 0.1787], ["C", 0.6667, 0.8333, 0.1787], ["C", 0.5, 1.0, 0.1787], ["C", 0.6667, 0.3333, 0.1787], ["C", 0.8333, 0.6667, 0.1787], ["C", 0.8333, 0.1667, 0.1787], ["Si", 1.0, 0.5, 0.2201], ["Si", 0.1667, 0.8333, 0.2201], ["Si", 0.0, 0.0, 0.2201], ["Si", 0.1667, 0.3333, 0.2201], ["Si", 0.3333, 0.6667, 0.2201], ["Si", 0.3333, 0.1667, 0.2201], ["Si", 0.5, 0.5, 0.2201], ["Si", 0.6667, 0.8333, 0.2201], ["Si", 0.5, 1.0, 0.2201], ["Si", 0.6667, 0.3333, 0.2201], ["Si", 0.8333, 0.6667, 0.2201], ["Si", 0.8333, 0.1667, 0.2201], ["C", 0.1667, 0.6667, 0.2339], ["C", 0.3333, 0.0, 0.2339], ["C", 0.1667, 0.1667, 0.2339], ["C", 0.3333, 0.5, 0.2339], ["C", 0.5, 0.8333, 0.2339], ["C", 0.5, 0.3333, 0.2339], ["C", 0.6667, 0.6667, 0.2339], ["C", 0.8333, 0.0, 0.2339], ["C", 0.6667, 0.1667, 0.2339], ["C", 0.8333, 0.5, 0.2339], ["C", 0.0, 0.8333, 0.2339], ["C", 0.0, 0.3333, 0.2339], ["H", 0.1667, 0.6667, 0.2573], ["H", 0.3333, 0.0, 0.2573], ["H", 0.1667, 0.1667, 0.2573], ["H", 0.3333, 0.5, 0.2573], ["H", 0.5, 0.8333, 0.2573], ["H", 0.5, 0.3333, 0.2573], ["H", 0.6667, 0.6667, 0.2573], ["H", 0.8333, 0.0, 0.2573], ["H", 0.6667, 0.1667, 0.2573], ["H", 0.8333, 0.5, 0.2573], ["H", 0.0, 0.8333, 0.2573], ["H", 0.0, 0.3333, 0.2573], ["O", 0.5179, 0.0525, 0.819], ["O", 0.0791, 0.638, 0.793], ["Ta", 0.1514, 0.9711, 0.6636], ["O", 0.085, 0.4875, 0.9182], ["O", 0.3455, 0.0036, 0.6824], ["O", 0.9329, 0.6758, 0.7567], ["O", 0.6837, 0.3705, 0.9648], ["O", 0.2293, 0.4135, 0.7006], ["O", 0.0103, 0.1459, 0.6952], ["O", 0.8656, 0.2361, 0.8998], ["O", 0.5783, 0.4917, 0.9081], ["Ta", 0.8903, 0.4918, 0.7725], ["O", 0.8182, 0.2907, 0.7958], ["O", 0.7277, 0.7384, 0.7865], ["Ta", 0.6266, 0.3817, 0.8821], ["O", 0.037, 0.1715, 0.7495], ["O", 0.8004, 0.6717, 0.6335], ["O", 0.804, 0.1862, 0.73], ["O", 0.5085, 0.4959, 0.6318], ["Ta", 0.2921, 0.3631, 0.8675], ["O", 0.0061, 0.9986, 0.9648], ["O", 0.164, 0.3237, 0.6373], ["Ta", 0.5084, 0.8267, 0.6595], ["O", 0.793, 0.0787, 0.8449], ["O", 0.2369, 0.9301, 0.8039], ["O", 0.3546, 0.1514, 0.6318], ["Ta", 0.4299, 0.9201, 0.7191], ["O", 0.0012, 0.1043, 0.9201], ["O", 0.4638, 0.6902, 0.7903], ["Ta", 0.695, 0.5335, 0.9419], ["O", 0.0407, 0.7182, 0.9098], ["Ta", 0.9826, 0.9993, 0.7274], ["Ta", 0.8345, 0.9072, 0.9338], ["Ta", 0.604, 0.7563, 0.7579], ["O", 0.3019, 0.4179, 0.8248], ["O", 0.1583, 0.8124, 0.9649], ["Ta", 0.1282, 0.8076, 0.7712], ["O", 0.9624, 0.379, 0.6893], ["Ta", 0.4088, 0.0281, 0.9177], ["Ta", 0.7104, 0.1815, 0.8266], ["O", 0.826, 0.2141, 0.6364], ["Ta", 0.1677, 0.683, 0.936], ["O", 0.0879, 0.235, 0.8648], ["O", 0.4821, 0.0226, 0.9589], ["Al", 0.6746, 0.2396, 0.7251], ["O", 0.3286, 0.1869, 0.9664], ["O", 0.7854, 0.5838, 0.865], ["O", 0.9934, 0.5107, 0.9653], ["Ta", 0.6499, 0.5631, 0.6619], ["Ta", 0.9016, 0.0951, 0.8796], ["O", 0.2828, 0.3138, 0.9089], ["O", 0.9317, 0.7998, 0.8322], ["Ta", 0.3228, 0.9134, 0.8395], ["O", 0.4961, 0.107, 0.7325], ["O", 0.1439, 0.83, 0.86], ["O", 0.6504, 0.2393, 0.6855], ["O", 0.3429, 0.7522, 0.8376], ["O", 0.3328, 0.8205, 0.9163], ["O", 0.0332, 0.0039, 0.6361], ["Ta", 0.4679, 0.2053, 0.6675], ["O", 0.4925, 0.6001, 0.735], ["O", 0.7419, 0.3974, 0.7449], ["O", 0.7395, 0.9553, 0.9062], ["O", 0.584, 0.9652, 0.6894], ["O", 0.1638, 0.3122, 0.9646], ["O", 0.3504, 0.6821, 0.6349], ["Ta", 0.7571, 0.6571, 0.8204], ["O", 0.088, 0.954, 0.7533], ["O", 0.6956, 0.8495, 0.9639], ["O", 0.4543, 0.3284, 0.8611], ["O", 0.8362, 0.677, 0.9678], ["Al", 0.3908, 0.5781, 0.7029], ["O", 0.9469, 0.9365, 0.8791], ["O", 0.7991, 0.4544, 0.916], ["O", 0.246, 0.0444, 0.9196], ["Ta", 0.1899, 0.1835, 0.9387], ["O", 0.6416, 0.3276, 0.6352], ["Ta", 0.8389, 0.3757, 0.6615], ["O", 0.2515, 0.8163, 0.7409], ["O", 0.6582, 0.8369, 0.6344], ["O", 0.7942, 0.5206, 0.677], ["O", 0.5599, 0.2226, 0.9089], ["O", 0.5362, 0.5153, 0.965], ["O", 0.0252, 0.4454, 0.7512], ["O", 0.7875, 0.8778, 0.7356], ["O", 0.0256, 0.8959, 0.6944], ["O", 0.2569, 0.1736, 0.6774], ["Ta", 0.9591, 0.7657, 0.8772], ["O", 0.4158, 0.0137, 0.8748], ["O", 0.2968, 0.6553, 0.9635], ["Ta", 0.8976, 0.3588, 0.9315], ["O", 0.3501, 0.5528, 0.8722], ["O", 0.5091, 0.3849, 0.6824], ["Al", 0.1639, 0.2745, 0.674], ["O", 0.5585, 0.664, 0.6794], ["O", 0.5383, 0.8849, 0.7473], ["Ta", 0.4088, 0.6191, 0.8283], ["O", 0.8088, 0.7348, 0.9176], ["O", 0.8472, 0.2088, 0.962], ["O", 0.16, 0.84, 0.6356], ["O", 0.7661, 0.503, 0.8041], ["O", 0.5928, 0.6557, 0.8393], ["O", 0.4984, 0.9767, 0.6349], ["Ta", 0.0007, 0.2985, 0.7257], ["O", 0.365, 0.7267, 0.694], ["O", 0.7146, 0.3067, 0.8546], ["O", 0.979, 0.5065, 0.6341]]}, "structure_after_r2scan": {"lattice_angstrom": [[9.228, 5.328, 0.0], [-9.228, 5.328, 0.0], [0.0, 0.0, 45.756]], "sites_fractional": [["Si", 0.9979, 0.4996, 0.5988], ["Si", 0.1651, 0.8296, 0.5989], ["Si", 0.0055, 0.9992, 0.6003], ["Si", 0.1661, 0.3291, 0.6015], ["Si", 0.3345, 0.665, 0.5991], ["Si", 0.3365, 0.1623, 0.5963], ["Si", 0.499, 0.4976, 0.5966], ["Si", 0.6669, 0.8329, 0.5982], ["Si", 0.4986, 0.9931, 0.5989], ["Si", 0.6603, 0.3294, 0.5983], ["Si", 0.8278, 0.6654, 0.5983], ["Si", 0.8319, 0.1728, 0.6011], ["C", 0.1664, 0.6646, 0.5859], ["C", 0.3323, 0.9935, 0.5845], ["C", 0.1685, 0.1652, 0.5858], ["C", 0.3302, 0.4964, 0.5859], ["C", 0.5002, 0.8306, 0.5843], ["C", 0.4986, 0.3312, 0.5836], ["C", 0.6647, 0.6668, 0.5839], ["C", 0.837, 0.0036, 0.5879], ["C", 0.6633, 0.1639, 0.5856], ["C", 0.8294, 0.4978, 0.5855], ["C", 0.9982, 0.8306, 0.5857], ["C", 0.0011, 0.3331, 0.5863], ["Si", 0.1668, 0.6663, 0.5442], ["Si", 0.3331, 0.9982, 0.5436], ["Si", 0.1666, 0.1666, 0.5442], ["Si", 0.332, 0.4991, 0.5443], ["Si", 0.4999, 0.8327, 0.5436], ["Si", 0.5, 0.3329, 0.5431], ["Si", 0.6662, 0.6669, 0.5434], ["Si", 0.8345, 0.0013, 0.545], ["Si", 0.666, 0.166, 0.5442], ["Si", 0.8322, 0.4994, 0.544], ["Si", 0.9996, 0.8329, 0.5442], ["Si", 0.0004, 0.3331, 0.5447], ["C", 0.1667, 0.5, 0.5303], ["C", 0.3333, 0.8333, 0.5303], ["C", 0.1667, 1.0, 0.5303], ["C", 0.3333, 0.3333, 0.5303], ["C", 0.5, 0.6667, 0.5303], ["C", 0.5, 0.1667, 0.5303], ["C", 0.6667, 0.5, 0.5303], ["C", 0.8333, 0.8333, 0.5303], ["C", 0.6667, 1.0, 0.5303], ["C", 0.8333, 0.3333, 0.5303], ["C", 0.0, 0.6667, 0.5303], ["C", 0.0, 0.1667, 0.5303], ["Si", 0.1667, 0.5, 0.4889], ["Si", 0.3333, 0.8333, 0.4889], ["Si", 0.1667, 1.0, 0.4889], ["Si", 0.3333, 0.3333, 0.4889], ["Si", 0.5, 0.6667, 0.4889], ["Si", 0.5, 0.1667, 0.4889], ["Si", 0.6667, 0.5, 0.4889], ["Si", 0.8333, 0.8333, 0.4889], ["Si", 0.6667, 1.0, 0.4889], ["Si", 0.8333, 0.3333, 0.4889], ["Si", 0.0, 0.6667, 0.4889], ["Si", 0.0, 0.1667, 0.4889], ["C", 0.1667, 0.6667, 0.4751], ["C", 0.3333, 0.0, 0.4751], ["C", 0.1667, 0.1667, 0.4751], ["C", 0.3333, 0.5, 0.4751], ["C", 0.5, 0.8333, 0.4751], ["C", 0.5, 0.3333, 0.4751], ["C", 0.6667, 0.6667, 0.4751], ["C", 0.8333, 0.0, 0.4751], ["C", 0.6667, 0.1667, 0.4751], ["C", 0.8333, 0.5, 0.4751], ["C", 0.0, 0.8333, 0.4751], ["C", 0.0, 0.3333, 0.4751], ["Si", 0.1667, 0.6667, 0.4338], ["Si", 0.3333, 0.0, 0.4338], ["Si", 0.1667, 0.1667, 0.4338], ["Si", 0.3333, 0.5, 0.4338], ["Si", 0.5, 0.8333, 0.4338], ["Si", 0.5, 0.3333, 0.4338], ["Si", 0.6667, 0.6667, 0.4338], ["Si", 0.8333, 0.0, 0.4338], ["Si", 0.6667, 0.1667, 0.4338], ["Si", 0.8333, 0.5, 0.4338], ["Si", 0.0, 0.8333, 0.4338], ["Si", 0.0, 0.3333, 0.4338], ["C", 1.0, 0.5, 0.4202], ["C", 0.1667, 0.8333, 0.4202], ["C", 0.0, 0.0, 0.4202], ["C", 0.1667, 0.3333, 0.4202], ["C", 0.3333, 0.6667, 0.4202], ["C", 0.3333, 0.1667, 0.4202], ["C", 0.5, 0.5, 0.4202], ["C", 0.6667, 0.8333, 0.4202], ["C", 0.5, 1.0, 0.4202], ["C", 0.6667, 0.3333, 0.4202], ["C", 0.8333, 0.6667, 0.4202], ["C", 0.8333, 0.1667, 0.4202], ["Si", 1.0, 0.5, 0.3788], ["Si", 0.1667, 0.8333, 0.3788], ["Si", 0.0, 0.0, 0.3788], ["Si", 0.1667, 0.3333, 0.3788], ["Si", 0.3333, 0.6667, 0.3788], ["Si", 0.3333, 0.1667, 0.3788], ["Si", 0.5, 0.5, 0.3788], ["Si", 0.6667, 0.8333, 0.3788], ["Si", 0.5, 1.0, 0.3788], ["Si", 0.6667, 0.3333, 0.3788], ["Si", 0.8333, 0.6667, 0.3788], ["Si", 0.8333, 0.1667, 0.3788], ["C", 0.1667, 0.6667, 0.365], ["C", 0.3333, 0.0, 0.365], ["C", 0.1667, 0.1667, 0.365], ["C", 0.3333, 0.5, 0.365], ["C", 0.5, 0.8333, 0.365], ["C", 0.5, 0.3333, 0.365], ["C", 0.6667, 0.6667, 0.365], ["C", 0.8333, 0.0, 0.365], ["C", 0.6667, 0.1667, 0.365], ["C", 0.8333, 0.5, 0.365], ["C", 0.0, 0.8333, 0.365], ["C", 0.0, 0.3333, 0.365], ["H", 0.1667, 0.6667, 0.3416], ["H", 0.3333, 0.0, 0.3416], ["H", 0.1667, 0.1667, 0.3416], ["H", 0.3333, 0.5, 0.3416], ["H", 0.5, 0.8333, 0.3416], ["H", 0.5, 0.3333, 0.3416], ["H", 0.6667, 0.6667, 0.3416], ["H", 0.8333, 0.0, 0.3416], ["H", 0.6667, 0.1667, 0.3416], ["H", 0.8333, 0.5, 0.3416], ["H", 0.0, 0.8333, 0.3416], ["H", 0.0, 0.3333, 0.3416], ["Si", 0.9997, 0.503, 0.001], ["Si", 0.1651, 0.8301, 0.0002], ["Si", 0.002, 0.9997, 0.0016], ["Si", 0.1665, 0.3305, 0.9997], ["Si", 0.3282, 0.6641, 0.9986], ["Si", 0.334, 0.1696, 0.0018], ["Si", 0.5049, 0.5031, 0.0004], ["Si", 0.6695, 0.8369, 1.0], ["Si", 0.4963, 0.0038, 0.9955], ["Si", 0.668, 0.3383, 0.0006], ["Si", 0.8351, 0.6704, 0.0029], ["Si", 0.8361, 0.1748, 0.9982], ["C", 0.1665, 0.6666, 0.0147], ["C", 0.3328, 0.0001, 0.0128], ["C", 0.1662, 0.1667, 0.015], ["C", 0.3346, 0.5, 0.0122], ["C", 0.499, 0.8357, 0.0106], ["C", 0.5016, 0.3358, 0.0145], ["C", 0.6673, 0.6709, 0.0147], ["C", 0.8351, 0.0056, 0.0128], ["C", 0.6654, 0.1676, 0.0116], ["C", 0.8339, 0.5022, 0.0149], ["C", 0.0021, 0.8347, 0.0148], ["C", 0.0021, 0.3361, 0.0132], ["Si", 0.1666, 0.6665, 0.0552], ["Si", 0.3335, 0.9995, 0.0545], ["Si", 0.1663, 0.1665, 0.0555], ["Si", 0.3334, 0.4999, 0.0544], ["Si", 0.4995, 0.8341, 0.0537], ["Si", 0.5004, 0.3338, 0.0553], ["Si", 0.6663, 0.6673, 0.0555], ["Si", 0.8336, 0.0016, 0.0546], ["Si", 0.6659, 0.166, 0.054], ["Si", 0.8335, 0.5002, 0.0556], ["Si", 0.0008, 0.8336, 0.0556], ["Si", 0.0004, 0.3336, 0.0547], ["C", 0.1667, 0.5, 0.0687], ["C", 0.3333, 0.8333, 0.0687], ["C", 0.1667, 1.0, 0.0687], ["C", 0.3333, 0.3333, 0.0687], ["C", 0.5, 0.6667, 0.0687], ["C", 0.5, 0.1667, 0.0687], ["C", 0.6667, 0.5, 0.0687], ["C", 0.8333, 0.8333, 0.0687], ["C", 0.6667, 1.0, 0.0687], ["C", 0.8333, 0.3333, 0.0687], ["C", 0.0, 0.6667, 0.0687], ["C", 0.0, 0.1667, 0.0687], ["Si", 0.1667, 0.5, 0.1101], ["Si", 0.3333, 0.8333, 0.1101], ["Si", 0.1667, 1.0, 0.1101], ["Si", 0.3333, 0.3333, 0.1101], ["Si", 0.5, 0.6667, 0.1101], ["Si", 0.5, 0.1667, 0.1101], ["Si", 0.6667, 0.5, 0.1101], ["Si", 0.8333, 0.8333, 0.1101], ["Si", 0.6667, 1.0, 0.1101], ["Si", 0.8333, 0.3333, 0.1101], ["Si", 0.0, 0.6667, 0.1101], ["Si", 0.0, 0.1667, 0.1101], ["C", 0.1667, 0.6667, 0.1238], ["C", 0.3333, 0.0, 0.1238], ["C", 0.1667, 0.1667, 0.1238], ["C", 0.3333, 0.5, 0.1238], ["C", 0.5, 0.8333, 0.1238], ["C", 0.5, 0.3333, 0.1238], ["C", 0.6667, 0.6667, 0.1238], ["C", 0.8333, 0.0, 0.1238], ["C", 0.6667, 0.1667, 0.1238], ["C", 0.8333, 0.5, 0.1238], ["C", 0.0, 0.8333, 0.1238], ["C", 0.0, 0.3333, 0.1238], ["Si", 0.1667, 0.6667, 0.1651], ["Si", 0.3333, 0.0, 0.1651], ["Si", 0.1667, 0.1667, 0.1651], ["Si", 0.3333, 0.5, 0.1651], ["Si", 0.5, 0.8333, 0.1651], ["Si", 0.5, 0.3333, 0.1651], ["Si", 0.6667, 0.6667, 0.1651], ["Si", 0.8333, 0.0, 0.1651], ["Si", 0.6667, 0.1667, 0.1651], ["Si", 0.8333, 0.5, 0.1651], ["Si", 0.0, 0.8333, 0.1651], ["Si", 0.0, 0.3333, 0.1651], ["C", 1.0, 0.5, 0.1787], ["C", 0.1667, 0.8333, 0.1787], ["C", 0.0, 0.0, 0.1787], ["C", 0.1667, 0.3333, 0.1787], ["C", 0.3333, 0.6667, 0.1787], ["C", 0.3333, 0.1667, 0.1787], ["C", 0.5, 0.5, 0.1787], ["C", 0.6667, 0.8333, 0.1787], ["C", 0.5, 1.0, 0.1787], ["C", 0.6667, 0.3333, 0.1787], ["C", 0.8333, 0.6667, 0.1787], ["C", 0.8333, 0.1667, 0.1787], ["Si", 1.0, 0.5, 0.2201], ["Si", 0.1667, 0.8333, 0.2201], ["Si", 0.0, 0.0, 0.2201], ["Si", 0.1667, 0.3333, 0.2201], ["Si", 0.3333, 0.6667, 0.2201], ["Si", 0.3333, 0.1667, 0.2201], ["Si", 0.5, 0.5, 0.2201], ["Si", 0.6667, 0.8333, 0.2201], ["Si", 0.5, 1.0, 0.2201], ["Si", 0.6667, 0.3333, 0.2201], ["Si", 0.8333, 0.6667, 0.2201], ["Si", 0.8333, 0.1667, 0.2201], ["C", 0.1667, 0.6667, 0.2339], ["C", 0.3333, 0.0, 0.2339], ["C", 0.1667, 0.1667, 0.2339], ["C", 0.3333, 0.5, 0.2339], ["C", 0.5, 0.8333, 0.2339], ["C", 0.5, 0.3333, 0.2339], ["C", 0.6667, 0.6667, 0.2339], ["C", 0.8333, 0.0, 0.2339], ["C", 0.6667, 0.1667, 0.2339], ["C", 0.8333, 0.5, 0.2339], ["C", 0.0, 0.8333, 0.2339], ["C", 0.0, 0.3333, 0.2339], ["H", 0.1667, 0.6667, 0.2573], ["H", 0.3333, 0.0, 0.2573], ["H", 0.1667, 0.1667, 0.2573], ["H", 0.3333, 0.5, 0.2573], ["H", 0.5, 0.8333, 0.2573], ["H", 0.5, 0.3333, 0.2573], ["H", 0.6667, 0.6667, 0.2573], ["H", 0.8333, 0.0, 0.2573], ["H", 0.6667, 0.1667, 0.2573], ["H", 0.8333, 0.5, 0.2573], ["H", 0.0, 0.8333, 0.2573], ["H", 0.0, 0.3333, 0.2573], ["O", 0.524, 0.0381, 0.8187], ["O", 0.0844, 0.6144, 0.7925], ["Ta", 0.1504, 0.9589, 0.6632], ["O", 0.0894, 0.4823, 0.9184], ["O", 0.3454, 0.9908, 0.6824], ["O", 0.9311, 0.6521, 0.7582], ["O", 0.6802, 0.3644, 0.965], ["O", 0.2306, 0.3989, 0.6994], ["O", 0.012, 0.129, 0.6943], ["O", 0.8792, 0.2241, 0.9003], ["O", 0.5783, 0.4733, 0.9079], ["Ta", 0.8943, 0.4671, 0.7724], ["O", 0.8276, 0.2715, 0.7956], ["O", 0.7239, 0.7091, 0.7852], ["Ta", 0.633, 0.3653, 0.8822], ["O", 0.0383, 0.1514, 0.7485], ["O", 0.8019, 0.6652, 0.6337], ["O", 0.8065, 0.1655, 0.7287], ["O", 0.5092, 0.4905, 0.6318], ["Ta", 0.2957, 0.3453, 0.8671], ["O", 0.0081, 0.9939, 0.9654], ["O", 0.1643, 0.3164, 0.6369], ["Ta", 0.5094, 0.8207, 0.6586], ["O", 0.7947, 0.0622, 0.8452], ["O", 0.2403, 0.9114, 0.8038], ["O", 0.3591, 0.148, 0.6314], ["Ta", 0.4287, 0.9017, 0.7193], ["O", 0.0064, 0.0755, 0.9184], ["O", 0.4636, 0.6656, 0.7896], ["Ta", 0.692, 0.5244, 0.9419], ["O", 0.0416, 0.7104, 0.9095], ["Ta", 0.9814, 0.9777, 0.7269], ["Ta", 0.8363, 0.8895, 0.9353], ["Ta", 0.6014, 0.7308, 0.7568], ["O", 0.3071, 0.3985, 0.8247], ["O", 0.1567, 0.8066, 0.9648], ["Ta", 0.1273, 0.7866, 0.772], ["O", 0.9629, 0.364, 0.6889], ["Ta", 0.4135, 0.0169, 0.9183], ["Ta", 0.7159, 0.1663, 0.8265], ["O", 0.8256, 0.206, 0.636], ["Ta", 0.1682, 0.6759, 0.9364], ["O", 0.0918, 0.2147, 0.8648], ["O", 0.4826, 0.0146, 0.9595], ["Al", 0.6779, 0.22, 0.7239], ["O", 0.3318, 0.184, 0.9666], ["O", 0.7872, 0.566, 0.8643], ["O", 0.9925, 0.5054, 0.9649], ["Ta", 0.652, 0.5514, 0.6617], ["Ta", 0.9044, 0.0759, 0.8794], ["O", 0.2832, 0.3023, 0.9093], ["O", 0.9381, 0.7704, 0.8287], ["Ta", 0.3312, 0.8994, 0.8394], ["O", 0.501, 0.0891, 0.7327], ["O", 0.1478, 0.808, 0.8589], ["O", 0.6526, 0.2259, 0.6848], ["O", 0.3567, 0.7415, 0.8377], ["O", 0.334, 0.8097, 0.9162], ["O", 0.0356, 0.9985, 0.6361], ["Ta", 0.4691, 0.1921, 0.6669], ["O", 0.4904, 0.5765, 0.7336], ["O", 0.7486, 0.3765, 0.7442], ["O", 0.7468, 0.9397, 0.9063], ["O", 0.5835, 0.953, 0.6896], ["O", 0.1596, 0.3032, 0.964], ["O", 0.35, 0.6775, 0.6348], ["Ta", 0.7582, 0.6307, 0.8189], ["O", 0.0837, 0.9299, 0.7529], ["O", 0.6942, 0.8449, 0.964], ["O", 0.4581, 0.3091, 0.8618], ["O", 0.8341, 0.6777, 0.9671], ["Al", 0.3925, 0.5643, 0.7013], ["O", 0.9453, 0.9153, 0.8746], ["O", 0.8018, 0.4428, 0.916], ["O", 0.2544, 0.0375, 0.9204], ["Ta", 0.1912, 0.1741, 0.9391], ["O", 0.6459, 0.3262, 0.6351], ["Ta", 0.8418, 0.3665, 0.6611], ["O", 0.2505, 0.7988, 0.7415], ["O", 0.6603, 0.834, 0.6343], ["O", 0.7958, 0.51, 0.6772], ["O", 0.5711, 0.2066, 0.9089], ["O", 0.5363, 0.5118, 0.9648], ["O", 0.0298, 0.4258, 0.7503], ["O", 0.7862, 0.855, 0.7347], ["O", 0.0233, 0.8772, 0.6937], ["O", 0.2575, 0.16, 0.6771], ["Ta", 0.9637, 0.749, 0.8752], ["O", 0.4159, 0.0007, 0.8746], ["O", 0.297, 0.6496, 0.9637], ["Ta", 0.9023, 0.3491, 0.9313], ["O", 0.3531, 0.5348, 0.8718], ["O", 0.51, 0.3715, 0.6818], ["Al", 0.1637, 0.26, 0.6727], ["O", 0.5609, 0.654, 0.6787], ["O", 0.5363, 0.861, 0.7468], ["Ta", 0.4137, 0.6006, 0.8282], ["O", 0.805, 0.7201, 0.9166], ["O", 0.847, 0.2014, 0.9622], ["O", 0.1623, 0.833, 0.635], ["O", 0.762, 0.4724, 0.8037], ["O", 0.5975, 0.637, 0.8383], ["O", 0.5003, 0.9752, 0.635], ["Ta", 0.003, 0.279, 0.7246], ["O", 0.3657, 0.7134, 0.6935], ["O", 0.7214, 0.2911, 0.8549], ["O", 0.9811, 0.5004, 0.6342]]}, "definitions": "The barrier for holes is the channel's valence edge less the insulator's, and that for electrons is the insulator's conduction edge less the channel's. By our own rule, the glass's valence edge passes over one filled level for every 20 anions, which in oxides usually puts it 0.2 to 0.7 eV under the highest, and with nitrogen can put it further. Its conduction edge passes over up to as many empty levels that are spread over fewer than ten atoms.", "notes_on_the_results": {"known_limit": "Against 12 measured cases on GaN and SiC, ten of this method's conduction edges were within about 0.8 eV, as often high as low. MgO's was about 3 eV too low, and that of an oxide of Al and Ti 1.5 eV too high. So a change in the barrier for electrons between insulators was no better than predicting none. "}, "run_times": ["r²SCAN and HSE06 on the channel's crystal (8 atoms): 8 s on 16 vCPUs (Intel Xeon).", "melt, quench and vibrations of the glass with PET-MAD, 6 runs (102 atoms): 797 to 1,451 s each on 4 vCPUs (AMD EPYC, Intel Xeon).", "r²SCAN relaxation of the glass in the DFT code, 6 runs (102 atoms): 92 to 294 s each on 16 vCPUs (AMD EPYC).", "levels of the glass in the DFT code, once with HSE06 and twice with dielectric-dependent PBE0, 6 runs (102 atoms): 207 to 438 s each on 16 vCPUs (AMD EPYC, Intel Xeon).", "melt and quench of the insulator on the channel with PET-MAD, 10 runs (275 atoms): 552 to 1,570 s each on 16 vCPUs (AMD EPYC, Intel Xeon).", "r²SCAN relaxation of the stack in the DFT code, 10 runs (371 atoms): 209 to 370 s each on 16 vCPUs (AMD EPYC, Intel Xeon)."]}